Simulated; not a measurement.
{"formula": "RbCeAgS3", "space_group": "Cmcm", "property": "electric field gradients and quadrupole couplings", "method": {"name": "r²SCAN+rVV10", "program": "dft", "known_error": "In our tests on 74 crystals, 83 quadrupole couplings of various elements lay typically 10% from the measured ones, and within 25% four times in five, though small ones can be far off."}, "notes": ["The gradients are for atoms at rest. Vzz is the tensor's principal value of largest size. A coupling is the size of eQVzz/h, for the isotope's tabulated quadrupole moment Q (Stone, IAEA, INDC(NDS)-0833, 2021). A site's number counts its element's sites in the structure's order.", "Spin–orbit coupling is left out, which can move the gradients at and beside Ce. In our tests it moved some heavy elements' by next to nothing, and Bi's in Bi₂Se₃ by over half.", "The remaining notes are on the crystal's structure and ground state.", "r²SCAN leaves the 4f electron of trivalent Ce at the Fermi level, which can make an insulator a metal. A partly filled 4f shell has several states in r²SCAN, and a calculation can end in one that is up to 0.1 eV per atom above the lowest.", "r²SCAN+rVV10 puts Cu's and Ag's filled d levels too high, so such a compound's gap is typically 0.6 to 1.1 eV too narrow, and can close."], "caution": "Some of these results are doubtful; see the notes after them.", "values": {"sites": {"Rb": {"Vzz_1e21_V_per_m2": 2.1, "asymmetry": 0.02, "Vzz_axis": "along a", "isotope": "87Rb", "quadrupole_coupling_size_MHz": 6.77, "highest_NQR_line_MHz": 3.39}, "Ag": {"Vzz_1e21_V_per_m2": -3.72, "asymmetry": 0.41}, "Ce": {"Vzz_1e21_V_per_m2": 7.73, "asymmetry": 0.91}, "S1": {"Vzz_1e21_V_per_m2": 3.51, "asymmetry": 0.98, "isotope": "33S", "quadrupole_coupling_size_MHz": 5.89, "highest_NQR_line_MHz": 3.38}, "S2": {"Vzz_1e21_V_per_m2": 4.87, "asymmetry": 0.01, "isotope": "33S", "quadrupole_coupling_size_MHz": 8.17, "highest_NQR_line_MHz": 4.09}}}, "structure": {"cell": {"a": 4.137, "b": 14.254, "c": 10.54}, "sites": [["Rb", "4c", 0, 0.2585, 0.25], ["Ag", "4c", 0, 0.5432, 0.25], ["Ce", "4a", 0, 0, 0], ["S", "4c", 0, 0.9394, 0.25], ["S", "8f", 0, 0.376, 0.5421]], "relaxed_in": "r²SCAN+rVV10", "starting_structure": "a calculated one, made by putting other elements into a structure from the Materials Project or the Crystallography Open Database and relaxing it with the learned potential PET-OMat"}, "ground_state": {"method": "r²SCAN+rVV10", "program": "dft", "energy_above_hull_meV_per_atom": 0, "magnetic_order": "none"}, "notes_on_the_results": {"notes": ["Where the asymmetry is near 1, Vzz's sign and axis say little.", "The remaining notes are on the crystal's structure and ground state.", "Its Ce comes out tetravalent, with no moment, which is doubtful in a compound without N, O, F or Cl: in our tests Ce was trivalent in all 30 such compounds that had a gap and a measured structure, though most of their formulas ask for that. So the real crystal, if it exists, may have moments on Ce, and then a narrower gap or none, whatever the method's usual error."]}, "run_times": {"this_property": ["r²SCAN+rVV10 single point with electric field gradients (12 atoms, 144 k-points): 1.8 min on 4 vCPUs (Intel Xeon)."]}}